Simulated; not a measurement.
{"formula": "Cs4KTl3Br8", "space_group": "R-3m", "property": "band gap", "method": {"name": "HSE06, without phonons or spin–orbit coupling, but for the values that name the coupling", "program": "dft", "known_error": "In our tests on ten halides of Tl or Pb, HSE06 without spin–orbit coupling missed the measured gap by 0.3 eV on average, either way."}, "notes": ["Whether the gap is direct is left open, since the calculated cell is nearly 4 copies of a smaller one, whose bands it folds together.", "The change that spin–orbit coupling makes to the gap is from HSE06 made self-consistent with it.", "In our tests on five halides of Tl or Pb, HSE06's gap with the coupling was 0.4 to 1.0 eV narrower than the measured one."], "values": {"band_gap_eV": 4.23, "gap_type": null, "least_direct_gap_eV": null, "band_gap_with_spin_orbit_eV": 4.02}, "structure": {"cell": {"a": 9.743, "c": 23.927}, "sites": [["Cs", "3a", 0, 0, 0], ["Cs", "9e", 0.5, 0, 0], ["K", "3b", 0, 0, 0.5], ["Tl", "9d", 0.5, 0, 0.5], ["Br", "6c", 0, 0, 0.2421], ["Br", "18h", 0.1653, 0.8347, 0.5747]], "relaxed_in": "r²SCAN+rVV10", "starting_structure": "a calculated one from the Alexandria database"}, "ground_state": {"method": "r²SCAN+rVV10", "program": "dft", "energy_above_hull_meV_per_atom": 43, "band_gap_eV": 3.69, "band_gap_with_spin_orbit_eV": 3.47, "magnetic_order": "none"}, "run_times": {"this_property": ["HSE06 single point with band energies, 2 runs (16 atoms): 23 s (2×2×2 k-mesh, bands at 1 k-point) and 29 s (9 k-points, bands at 2 k-points) on 16 vCPUs (Intel Xeon).", "HSE06+SOC single point with band energies (16 atoms, 9 k-points, bands at 2 k-points): 3.2 min on 32 vCPUs (Intel Xeon).", "Together these used 1.9 vCPU-hours."]}}